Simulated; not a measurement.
{"formula": "Np2AsN2", "space_group": "P-3m1", "property": "electric field gradients and quadrupole couplings", "method": {"name": "r²SCAN", "program": "dft", "known_error": "In our tests on 74 crystals, none a known magnet or with a U, 83 quadrupole couplings lay typically 10% from the measured ones, but small ones can be far off, and in four salts with nearly degenerate d orbitals Fe's Mössbauer splittings were mostly 1.6 to 3 times too large."}, "notes": ["The gradients are for atoms at rest. Vzz is the tensor's principal value of largest size. A coupling is the size of eQVzz/h, for the isotope's tabulated quadrupole moment Q (Stone, IAEA, INDC(NDS)-0833, 2021).", "Spin–orbit coupling is left out, which can move the gradients at and beside Np. In our tests it moved some heavy elements' by next to nothing, and Bi's in Bi₂Se₃ by over half.", "The gradients are those of the magnetic state, whose order, uneven filling of the orbitals or slight distortion can give a site a gradient or an asymmetry that the structure's symmetry forbids. Where it makes a site's atoms differ, the largest is given. An NQR line leaves out the hyperfine field of that order, which would split it.", "The remaining notes are on the crystal's structure and ground state.", "A partly filled 5f shell has several states in r²SCAN, and a calculation can end in one that is up to 0.1 eV per atom above the lowest, with another gap and another ranking of the magnetic orders. In our tests, r²SCAN's volumes for metals with moments on uranium, plutonium or americium ran from 6% too small to 15% too large.", "The ground state's moments on neptunium are the spins alone, without the orbital moments that spin–orbit coupling brings. The real moments on neptunium, and their order, may be quite different, and in many such metals they vanish.", "DFT can miss strong correlation in the 5f bands of neptunium, so the real states at the Fermi level may be quite different.", "r²SCAN can give a metal moments that are too large, or that the real one lacks, and can choose the wrong order."], "caution": "Some of these results are doubtful; see the notes after them.", "structure": {"cell": {"a": 3.849, "c": 6.747}, "sites": [["Np", "2d", "1/3", "2/3", 0.2924], ["As", "1a", 0, 0, 0], ["N", "2d", "1/3", "2/3", 0.623]], "relaxed_in": "r²SCAN", "starting_structure": "a guess, made by putting other elements into another crystal's structure, and relaxing or resizing it with learned potentials"}, "values": {"sites": {"Np": {"Vzz_1e21_V_per_m2": null}, "As": {"Vzz_1e21_V_per_m2": 1.41, "asymmetry": 0.62, "Vzz_axis": "at 72° to its shortest bond (to Np)", "isotope": "75As", "quadrupole_coupling_size_MHz": 10.6, "highest_NQR_line_MHz": 5.61}, "N": {"Vzz_1e21_V_per_m2": -0.12, "asymmetry": 0.51, "isotope": "14N", "quadrupole_coupling_size_MHz": 0.061, "highest_NQR_line_MHz": 0.054}}}, "ground_state": {"method": "r²SCAN", "program": "dft", "energy_above_hull_meV_per_atom": 0, "magnetic_order": "ferromagnetic"}, "notes_on_the_results": {"notes": ["In 10²¹ V/m², Vzz comes out as +8.09 (asymmetry 0.86) at Np. That isn't given as a value, since the f shell may be partly filled, and this calculation can't be relied on for which of its orbitals are filled.", "By Löwdin's projections, As's p orbital along the axis of Vzz holds 1.18 electrons, and the two across it 1.19 each on average. These counts move charge from anions to cations, so they compare only between sites with like neighbours, and to about 0.03 electron. In our tests an imbalance of under 0.2 electron followed the gradient poorly.", "At N, a coarser mesh of k-points may change the gradient by up to a quarter, or by 0.04 × 10²¹ V/m² where it is small.", "Where the asymmetry is near 1, Vzz's sign and axis say little.", "The remaining notes are on the crystal's structure and ground state.", "A distortion to a lower symmetry strains the crystal by up to 0.6%, which is averaged out in the structure that is given."]}, "run_times": {"this_property": ["r²SCAN single point with electric field gradients, 2 runs (5 atoms, spin-polarised): 2.0 min (2,160 k-points) and 4.0 min (4,320 k-points) on 16 vCPUs.", "r²SCAN single point (5 atoms, 1,024 k-points, spin-polarised): 39 s on 16 vCPUs (Intel Xeon).", "Together these used 1.8 vCPU-hours."]}}